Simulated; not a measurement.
{"material": "amorphous Y₀.₈Mg₀.₂O₁.₄ on GaN", "family": "amorphous insulators on GaN and silicon carbide", "design": {"channel": "GaN", "host": "Y", "guest": "Mg", "share": 0.2, "nitrogen": 0}, "what": "one cell of amorphous Y₀.₈Mg₀.₂O₁.₄", "formula": "Mg9Y36O63", "method": "Quenched from the melt with the learned potential PET-MAD, which also gave the vibrations, and relaxed with its cell in r²SCAN (our DFT code). The gap with vibrations is from one snapshot, so its difference from the gap at rest is noisy. A gap is at Γ. It passes over one filled level for every 20 anions, and up to as many empty ones that are spread over fewer than ten atoms. The optical permittivity is from r²SCAN in VASP.", "check_against_measurements": {"summary": "Barriers for holes were compared with 18 photoemission values from three groups, mostly of simple oxides on GaN. A change of insulator within one group's values was 0.63 eV off, against 1.03 eV for predicting no change, but among the metal oxides alone it was hardly better than predicting no change. Barriers for electrons failed the same check (1.6 eV off, no better than no change), and oxynitrides, the interface's own dipole and the other properties are unchecked.", "properties": {"barrier for holes": {"bar": "missed, with an error in a change of 0.63 eV, where 0.5 was allowed and predicting no change gives 1.03", "least_change_taken_as_resolved": "0.65 eV"}}, "failed": {"barrier for electrons": "an error in a change of 1.63 eV, against a bar of 0.50 and 1.60 for predicting no change"}}, "known_limit": "Against 12 measured cases on GaN and SiC, ten of this method's conduction edges were within about 0.8 eV, as often high as low. MgO's was about 3 eV too low, and that of an oxide of Al and Ti 1.5 eV too high. So a change in the barrier for electrons between insulators was no better than predicting none.", "caveats": ["By our own rule, a cell is partly crystallised if its cations' strongest Bragg peak is over half a perfect crystal's. Glassy ones have 0.15 to 0.4 of it, and some lie between.", "The hybrid's gaps of these glasses can miss those of real films by about 2 eV either way. Silica's is 9.9 eV against a measured 8.9 (Afanas'ev and Stesmans, 2000), and MgO's barriers on GaN are 2.3 eV for holes and 0.1 for electrons, against a measured 1.2 and 2.8 (Supardan and colleagues, 2019)."], "quench_ps": 13.8, "partly_crystallised": false, "density_g_cm3": 4.792, "optical_permittivity_zz": 3.737, "gap_ev": {"r2scan": 4.214, "hse06": 5.166, "dielectric_dependent_pbe0": 6.058, "dielectric_dependent_pbe0_with_vibrations": 5.827}, "cations": {"Mg": {"anions_around": 4.556, "median_bond_angstrom": 2.037}, "Y": {"anions_around": 6.25, "median_bond_angstrom": 2.28}}, "largest_force_left_ev_angstrom": 0.049, "structure_from_learned_potential": {"lattice_angstrom": [[11.554, 0.0, 0.0], [0.0, 11.554, 0.0], [0.0, 0.0, 11.554]], "sites_fractional": [["O", 0.2195, 0.5246, 0.1311], ["O", 0.1955, 0.9811, 0.1167], ["O", 0.3731, 0.2185, 0.656], ["Y", 0.6536, 0.2247, 0.4529], ["O", 0.0024, 0.9127, 0.9793], ["O", 0.7804, 0.5956, 0.9345], ["Y", 0.761, 0.206, 0.9697], ["Y", 0.3626, 0.9026, 0.158], ["Y", 0.3906, 0.8686, 0.6485], ["O", 0.161, 0.3949, 0.8781], ["Y", 0.0959, 0.4488, 0.6996], ["O", 0.3787, 0.9518, 0.9677], ["O", 0.1912, 0.0354, 0.5392], ["Y", 0.0098, 0.968, 0.1594], ["Y", 0.536, 0.1606, 0.7153], ["O", 0.4659, 0.742, 0.7616], ["Y", 0.4006, 0.6731, 0.3862], ["Y", 0.6307, 0.4622, 0.5837], ["O", 0.8411, 0.668, 0.4304], ["O", 0.3458, 0.9835, 0.3262], ["Mg", 0.5411, 0.3938, 0.8832], ["Y", 0.1677, 0.8977, 0.4024], ["Y", 0.3619, 0.5865, 0.8], ["Y", 0.5326, 0.8563, 0.9209], ["O", 0.5079, 0.6306, 0.2301], ["O", 0.7034, 0.3784, 0.9229], ["Y", 0.1946, 0.9091, 0.926], ["O", 0.5354, 0.4974, 0.7479], ["O", 0.2929, 0.7427, 0.2293], ["O", 0.6171, 0.1194, 0.296], ["Mg", 0.6366, 0.7009, 0.1261], ["O", 0.8487, 0.1539, 0.471], ["O", 0.9964, 0.5928, 0.8151], ["O", 0.691, 0.882, 0.358], ["Y", 0.8629, 0.4526, 0.8359], ["O", 0.9751, 0.8555, 0.7609], ["Mg", 0.0857, 0.9344, 0.6452], ["O", 0.269, 0.5182, 0.6499], ["O", 0.9136, 0.2539, 0.8452], ["Mg", 0.7802, 0.461, 0.0685], ["O", 0.0311, 0.5637, 0.302], ["O", 0.946, 0.425, 0.0123], ["O", 0.9954, 0.3265, 0.3538], ["Y", 0.9159, 0.4851, 0.4497], ["Y", 0.6458, 0.645, 0.8155], ["Mg", 0.701, 0.9396, 0.7298], ["Mg", 0.5663, 0.2208, 0.1674], ["O", 0.7386, 0.5701, 0.192], ["O", 0.671, 0.2802, 0.6447], ["O", 0.922, 0.1502, 0.0718], ["Y", 0.1036, 0.5561, 0.9761], ["O", 0.403, 0.1555, 0.1272], ["Y", 0.5246, 0.9805, 0.3982], ["Y", 0.3854, 0.6105, 0.0866], ["O", 0.4936, 0.8194, 0.4922], ["O", 0.5393, 0.676, 0.9815], ["O", 0.5122, 0.3529, 0.4595], ["Y", 0.8527, 0.2173, 0.6636], ["O", 0.7928, 0.8061, 0.1143], ["O", 0.9091, 0.3985, 0.6448], ["O", 0.7424, 0.4018, 0.421], ["O", 0.2357, 0.2674, 0.3815], ["Y", 0.1569, 0.42, 0.2802], ["Mg", 0.196, 0.6136, 0.5244], ["O", 0.7426, 0.6149, 0.6511], ["O", 0.6288, 0.0885, 0.0418], ["O", 0.2787, 0.5204, 0.4058], ["O", 0.0417, 0.8181, 0.2728], ["O", 0.7151, 0.8233, 0.854], ["Y", 0.6995, 0.9632, 0.1757], ["O", 0.0062, 0.0927, 0.6642], ["Mg", 0.1332, 0.6792, 0.2088], ["Y", 0.3471, 0.327, 0.0432], ["O", 0.5275, 0.9741, 0.7599], ["O", 0.5613, 0.5858, 0.4552], ["Y", 0.2119, 0.1389, 0.7098], ["O", 0.1296, 0.1048, 0.8843], ["O", 0.4731, 0.2386, 0.8967], ["O", 0.0399, 0.5835, 0.5668], ["Y", 0.8895, 0.6881, 0.2424], ["Y", 0.6731, 0.7376, 0.49], ["O", 0.5681, 0.0805, 0.542], ["O", 0.0842, 0.0677, 0.3184], ["Y", 0.0561, 0.265, 0.9803], ["O", 0.7328, 0.3026, 0.1562], ["Y", 0.9214, 0.725, 0.6278], ["O", 0.8564, 0.0261, 0.2613], ["O", 0.0086, 0.6796, 0.0798], ["O", 0.18, 0.2813, 0.1324], ["O", 0.151, 0.2937, 0.6078], ["O", 0.2577, 0.6913, 0.938], ["Y", 0.855, 0.9601, 0.4438], ["Y", 0.6006, 0.4729, 0.2912], ["Y", 0.3307, 0.3553, 0.5229], ["Y", 0.8898, 0.757, 0.9436], ["O", 0.2656, 0.7657, 0.5101], ["Mg", 0.4666, 0.0972, 0.9844], ["O", 0.0081, 0.8648, 0.5137], ["Y", 0.0746, 0.1829, 0.4718], ["O", 0.7647, 0.0862, 0.7938], ["O", 0.7701, 0.8672, 0.5934], ["O", 0.484, 0.379, 0.1655], ["Y", 0.9515, 0.0341, 0.8412], ["Y", 0.2493, 0.1376, 0.2421], ["O", 0.2346, 0.9341, 0.7422], ["Y", 0.8713, 0.2166, 0.2544], ["O", 0.4044, 0.4768, 0.9473], ["O", 0.5455, 0.8607, 0.1281]]}, "structure_after_r2scan": {"lattice_angstrom": [[11.49, 0.147, -0.163], [0.147, 11.545, -0.035], [-0.163, -0.035, 11.568]], "sites_fractional": [["O", 0.2227, 0.5178, 0.1305], ["O", 0.1951, 0.9792, 0.1157], ["O", 0.3739, 0.2087, 0.6537], ["Y", 0.6502, 0.2258, 0.4538], ["O", 0.9937, 0.915, 0.9799], ["O", 0.7808, 0.5967, 0.9336], ["Y", 0.7583, 0.2073, 0.9687], ["Y", 0.3596, 0.8882, 0.1563], ["Y", 0.389, 0.8759, 0.6439], ["O", 0.1637, 0.3836, 0.8867], ["Y", 0.0981, 0.4457, 0.7033], ["O", 0.3755, 0.9541, 0.9694], ["O", 0.1991, 0.0287, 0.5398], ["Y", 0.0084, 0.9724, 0.1595], ["Y", 0.5417, 0.1606, 0.7166], ["O", 0.4646, 0.7479, 0.7608], ["Y", 0.4003, 0.6707, 0.3912], ["Y", 0.6317, 0.463, 0.5852], ["O", 0.8411, 0.6646, 0.4306], ["O", 0.3492, 0.9786, 0.3198], ["Mg", 0.5366, 0.3956, 0.8799], ["Y", 0.1703, 0.8948, 0.3989], ["Y", 0.3605, 0.5977, 0.8016], ["Y", 0.5304, 0.8598, 0.9201], ["O", 0.5123, 0.6406, 0.2342], ["O", 0.7015, 0.3809, 0.9208], ["Y", 0.1906, 0.9044, 0.9243], ["O", 0.5336, 0.5015, 0.7456], ["O", 0.2895, 0.7366, 0.2366], ["O", 0.6126, 0.1242, 0.2941], ["Mg", 0.635, 0.707, 0.1289], ["O", 0.8497, 0.1561, 0.4687], ["O", 0.9975, 0.5861, 0.813], ["O", 0.6936, 0.8822, 0.3576], ["Y", 0.8602, 0.4522, 0.833], ["O", 0.9917, 0.8531, 0.7595], ["Mg", 0.092, 0.9309, 0.6416], ["O", 0.2676, 0.516, 0.6566], ["O", 0.9094, 0.2516, 0.8452], ["Mg", 0.7802, 0.4658, 0.0644], ["O", 0.032, 0.5627, 0.3025], ["O", 0.9462, 0.4251, 0.0099], ["O", 0.9967, 0.3259, 0.3544], ["Y", 0.9171, 0.4828, 0.4505], ["Y", 0.6431, 0.6478, 0.8139], ["Mg", 0.6966, 0.9387, 0.7259], ["Mg", 0.5626, 0.2314, 0.1639], ["O", 0.7412, 0.5728, 0.1907], ["O", 0.6727, 0.2818, 0.6453], ["O", 0.9181, 0.1547, 0.0785], ["Y", 0.1024, 0.553, 0.977], ["O", 0.4014, 0.1708, 0.1233], ["Y", 0.5279, 0.9804, 0.3967], ["Y", 0.3923, 0.5973, 0.0914], ["O", 0.495, 0.8213, 0.4903], ["O", 0.5366, 0.6772, 0.9816], ["O", 0.5095, 0.3537, 0.466], ["Y", 0.855, 0.2181, 0.6607], ["O", 0.7898, 0.8075, 0.1149], ["O", 0.9093, 0.3974, 0.6439], ["O", 0.7431, 0.3978, 0.4187], ["O", 0.2392, 0.263, 0.383], ["Y", 0.1582, 0.4173, 0.2815], ["Mg", 0.1961, 0.6114, 0.5272], ["O", 0.7438, 0.6148, 0.6544], ["O", 0.6286, 0.0913, 0.0388], ["O", 0.2789, 0.5177, 0.4099], ["O", 0.0413, 0.8188, 0.2701], ["O", 0.7143, 0.824, 0.8517], ["Y", 0.6976, 0.9689, 0.1762], ["O", 0.0092, 0.0895, 0.66], ["Mg", 0.133, 0.6758, 0.2088], ["Y", 0.3332, 0.333, 0.0342], ["O", 0.525, 0.9764, 0.7592], ["O", 0.5659, 0.5852, 0.4542], ["Y", 0.2136, 0.1355, 0.7139], ["O", 0.1259, 0.1019, 0.8841], ["O", 0.4735, 0.2394, 0.8927], ["O", 0.041, 0.5791, 0.5683], ["Y", 0.8908, 0.6904, 0.2463], ["Y", 0.6756, 0.7376, 0.4895], ["O", 0.5817, 0.0761, 0.5434], ["O", 0.0902, 0.0658, 0.3172], ["Y", 0.0515, 0.2599, 0.9835], ["O", 0.7258, 0.309, 0.1562], ["Y", 0.9259, 0.7235, 0.6322], ["O", 0.8562, 0.0276, 0.265], ["O", 0.0063, 0.6753, 0.081], ["O", 0.1756, 0.2804, 0.1339], ["O", 0.152, 0.2907, 0.609], ["O", 0.2544, 0.6955, 0.9439], ["Y", 0.8548, 0.9611, 0.4474], ["Y", 0.6082, 0.4778, 0.2873], ["Y", 0.3304, 0.3525, 0.5282], ["Y", 0.8837, 0.7586, 0.9509], ["O", 0.2674, 0.7623, 0.5148], ["Mg", 0.4621, 0.1003, 0.9855], ["O", 0.0107, 0.8614, 0.5107], ["Y", 0.0803, 0.1799, 0.4694], ["O", 0.7627, 0.0849, 0.7885], ["O", 0.7751, 0.8647, 0.5953], ["O", 0.4788, 0.3993, 0.1582], ["Y", 0.9503, 0.0298, 0.834], ["Y", 0.2535, 0.1356, 0.2381], ["O", 0.2378, 0.9339, 0.7448], ["Y", 0.8649, 0.22, 0.2605], ["O", 0.3992, 0.4784, 0.9404], ["O", 0.5461, 0.8668, 0.1278]]}, "run_times": ["r²SCAN and HSE06 on the channel's crystal in our DFT code (4 atoms): 11 s on 16 vCPUs (Intel Xeon).", "melt, quench and vibrations of the glass with PET-MAD, 6 runs (108 atoms): 1,664 to 1,764 s each on 4 vCPUs (AMD EPYC).", "r²SCAN relaxation of the glass in our DFT code, 6 runs (108 atoms): 193 to 602 s each on 16 vCPUs (AMD EPYC, Intel Xeon).", "levels of the glass in our DFT code, once with HSE06 and twice with dielectric-dependent PBE0, 6 runs (108 atoms): 225 to 496 s each on 16 vCPUs (AMD EPYC, Intel Xeon).", "melt and quench of the insulator on the channel with PET-MAD, 10 runs (285 atoms): 675 to 1,600 s each on 16 vCPUs (AMD EPYC, Intel Xeon).", "r²SCAN relaxation of the stack in our DFT code, 10 runs (375 atoms): 264 to 811 s each on 16 vCPUs (AMD EPYC, Intel Xeon)."]}